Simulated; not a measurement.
{"formula": "Sc4Rh2PdAu", "space_group": "R-3m", "property": "orbital make-up of the electronic states", "method": {"name": "r²SCAN, with Löwdin's projections of the states", "program": "our DFT code", "known_error": "In our tests on 61 crystals, our DFT code and VASP agreed within 0.05 eV on a centre and 1 point on a share nine times in ten, but another choice of orbitals often changes a share by 10 to 60% of itself, and typically moves a centre by 0.1 eV, or by 0.3 for an early metal's d and 0.7 for a metal's p."}, "notes": ["Our DFT code projects the states on free atoms' orbitals, made orthogonal by Löwdin's method, and our own script averages over energy, so counts and shares are approximate.", "A shell's centre is the mean energy of the middle 80% of its filled states, over all its element's atoms, and its marks are the means around their 10% and 90% points. Its count includes its share of the bonds, so a formally empty shell has one too.", "Energies are from the Fermi level, and states are counted down to −12 eV, or −17 for Sc 3d. A shell may have gaps between its marks, so its centre is a mean and needn't be a level. Weight in a distant band can pull a mark far out, and the centre too.", "Densities of states are of both spins, and are converged to about 5%, except beside narrow peaks and in dips. Those at the Fermi level are averaged over about 0.1 eV, so beside a steep edge they take in its tail.", "The rest of the states lies in shells that aren't named, such as most elements' outer s, or in no orbital, as between the atoms. Most metals' empty p shells aren't projected on, so their neighbours' counts and shares take in part of that weight.", "The d shell of Sc is wide enough to take in part of the neighbours' states, so its weight in the filled states and at the Fermi level can be too high.", "These states are calculated without spin–orbit coupling, which would split Au 5d."], "values": {"filled_shells": {"Sc 3d": {"electrons_per_atom": 1.8, "centre_eV": -2.54, "lower_mark_eV": -5.1, "upper_mark_eV": -0.4}, "Rh 4d": {"electrons_per_atom": 8.5, "centre_eV": -2.65, "lower_mark_eV": -3.9, "upper_mark_eV": -1.7}, "Pd 4d": {"electrons_per_atom": 9.3, "centre_eV": -3.85, "lower_mark_eV": -4.4, "upper_mark_eV": -2.3}, "Au 5d": {"electrons_per_atom": 9.5, "centre_eV": -5.62, "lower_mark_eV": -5.8, "upper_mark_eV": -4.5}}, "states_at_the_fermi_level_per_eV_per_atom": 0.57, "mean_states_per_eV_per_atom_in_ranges_from_the_fermi_level": {"−1.5 to 0 eV": 0.44, "−0.3 to 0 eV": 0.56, "0 to 0.3 eV": 0.63, "0 to 1.5 eV": 1.01}, "shares_at_the_fermi_level_percent": {"Sc 3d": 46, "Rh 4d": 18, "Pd 4d": 4, "Au 5d": 3, "the rest": 29}, "states_at_the_fermi_level_per_eV_per_atom_of_its_element": {"Sc 3d": 0.52, "Rh 4d": 0.41, "Pd 4d": 0.2, "Au 5d": 0.13}}, "structure": {"cell": {"a": 4.635, "c": 22.724}, "sites": [["Sc", "6c", 0, 0, 0.1233], ["Sc", "6c", 0, 0, 0.3736], ["Rh", "6c", 0, 0, 0.2509], ["Pd", "3a", 0, 0, 0], ["Au", "3b", 0, 0, 0.5]], "relaxed_in": "r²SCAN", "starting_structure": "a calculated one from the Alexandria database"}, "ground_state": {"method": "r²SCAN", "program": "our DFT code", "energy_above_hull_meV_per_atom": 45, "magnetic_order": "none"}, "notes_on_the_results": {"notes": ["Within 1.5 eV of the Fermi level the density of states, per eV and atom and averaged over about 0.1 eV, is highest (1.66) at the upper end of that range. Within 1.5 eV of the Fermi level it is lowest (0.36) at −1.30 eV."]}, "run_times": {"this_property": ["Our DFT code, r²SCAN single point with density of states (8 atoms, 9×9×9 k-mesh, 17×17×17 k-mesh for the density of states): 27 s on 16 vCPUs (AMD EPYC)."]}}